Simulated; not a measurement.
{"formula": "FeP4", "space_group": "P2_1/c", "property": "the gap and the moments in HISS, a hybrid with two range separations", "method": {"name": "a middle-range hybrid, starting from the crystal as relaxed in r²SCAN", "program": "dft", "run_in": "HISS", "in_general": "HISS has exact exchange only at middle range (Lucero et al., 2012). Spin–orbit coupling and zero-point motion are left out. Allowing for those, in our tests it usually beat HSE06 in main-group semiconductors above 1.5 eV (tetrahedral ones mostly within 0.3), copper and silver halides, and wide-gap ionic crystals, though there it stays too narrow. Narrower gaps were too wide, and transition-metal oxides' by up to 3 eV. The DFT code gives the levels and the moments, and our own scripts find the band edges among them.", "caveats": ["If this gap lies between the filled and the empty d levels of Fe, a hybrid may overstate it, since in pyrite HSE06 sets such levels over 1 eV farther apart than GW does (Zhang and Jiang, 2021, Front. Chem. 9, 747972).", "The authors of HISS fitted its three parameters partly to the band gaps of a small set of solids, and this crystal may have been among them."]}, "notes": ["The DFT code calculated the crystal as relaxed in r²SCAN, with no atom moved, in HISS, which has exact exchange only at middle range, on PBE: at most 36%, where two electrons are 0.8 Å apart, and none where they meet or are far apart."], "values": {"band_gap_by_HISS_in_eV": 2.46, "excess_of_the_least_direct_gap_over_the_band_gap_by_HISS_in_eV": 0.03}, "structure": {"cell": {"a": 4.615, "b": 13.641, "c": 6.997, "beta": 101.57}, "sites": [["Fe", "2a", 0, 0, 0], ["Fe", "4e", 0.1426, 0.1695, 0.3812], ["P", "4e", 0.0725, 0.7249, 0.8644], ["P", "4e", 0.1961, 0.5535, 0.2506], ["P", "4e", 0.2636, 0.6129, 0.6953], ["P", "4e", 0.3455, 0.1072, 0.1465], ["P", "4e", 0.3686, 0.056, 0.5706], ["P", "4e", 0.4927, 0.2195, 0.9686]], "relaxed_in": "r²SCAN", "starting_structure": "a calculated one from the Materials Project"}, "notes_on_the_results": {"notes": ["Band gap (HISS): 2.46 eV, indirect, from the zone-boundary point k = (0.5, 0, 0) to a point near k = (0.22, 0, −0.32). The least direct gap is 2.50 eV, at the zone-boundary point k = (0.5, 0, 0). If this gap lies between the filled and the empty d levels of Fe, a hybrid may overstate it, since in pyrite HSE06 sets such levels over 1 eV farther apart than GW does (Zhang and Jiang, 2021, Front. Chem. 9, 747972). r²SCAN's own gap is 1.23 eV, from a point near k = (0.18, 0, −0.43) to a point near k = (0.22, 0, −0.28), and its least direct gap is 1.26 eV. Here k is in the reciprocal axes of the conventional cell."]}, "run_times": {"this_calculation": ["HISS single point with band energies (30 atoms, 36 k-points, bands at 9 k-points): 8.7 min on 32 vCPUs (Intel Xeon)."]}}